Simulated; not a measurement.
{"material": "amorphous SiO₂/largely crystalline HfO₂ with an oxide layer of 50% La and 50% Pm", "family": "dipole layers between amorphous silica and largely crystalline hafnia", "design": {"dopant": "La", "codopant": "Pm", "share": 50}, "added_cations_1e14_per_cm2": {"La": 3.63, "Pm": 3.63}, "method": "Learned potentials made this structure. NEP89 quenched the two films, and PET-MAD relaxed them, and then, with every mass set to 25 u, melted the middle of the stack at 5000 K, held it at 3200 K for 4.5 ps, cooled it to 1400 K in 9 ps and then to 100 K, and relaxed it. r²SCAN in our DFT code at 500 eV (PAW, Γ point, dipole correction) then relaxed it for up to 12 steps, towards 0.12 eV/Å. Atoms tagged 0 stayed where the potentials put them, and those tagged 2 moved as one body. The undoped stacks' and crystalline oxides' values were calculated beforehand in our DFT code, with the same PAW files. A threshold shift is the vacuum step of a blank, which is the same stack with a layer of HfO₂, less this stack's. The learned potential is poor for open 4f shells, so it melted La in place of Pm, and only the DFT relaxation tells the two apart. There Pm is trivalent, with its 4f electrons held in the core, so their levels are left out of the gap.", "check_against_measurements": "This method missed its check: for six elements, differences between mean shifts were 0.32 V off, where 0.25 was allowed and predicting no change gives 0.44. That supports a large change's direction, and not its size. The other quantities are unchecked. No measured shift was compared for Pm.", "limits": "There is no silicon channel, gate metal or fixed charge, and the layer was put at the interface by hand. The potentials have no explicit long-range electrostatics. PET-MAD's energies favour large dipoles more than r²SCAN's do, so it probably exaggerates differences between layers. The slab's free faces can set its gap. The melt's height is fixed by an assumed volume for each oxide, which the added thickness mostly repeats.", "note": "This is one small glass. Its step scatters from glass to glass by 0.6 to 1.2 V, depending on the layer, so only the mean of many is a prediction. A state's shares are as our DFT code divides it among the atoms, and another division would give other shares.", "caution": "Some of these results are doubtful; see the notes after them.", "zero_of_the_shifts": "The blank only adds HfO₂ to HfO₂, which should shift nothing, yet its vacuum step lies 0.26 ± 0.05 V from that of the stack with no layer, for an unknown cause. So the zero of these shifts is unsure by about that much, and those from the blank were mostly more negative than the measured ones.", "threshold_shift_of_all_cells_V": {"mean": -0.675, "standard_error": 0.064, "cells": 128, "mean_from_the_stack_with_no_layer": -0.411}, "r2SCAN": {"vacuum_step_hafnia_less_silica_eV": -0.384, "slab_gap_eV": 4.019, "highest_filled_state_shares": {"O": 0.92, "Si": 0.0, "Hf": 0.03, "La": 0.01, "Pm": 0.04}, "lowest_empty_state_shares": {"O": 0.67, "Si": 0.22, "Hf": 0.01, "La": 0.02, "Pm": 0.08}, "threshold_shift_V": -0.906, "largest_force_left_eV_per_angstrom": 0.118, "dopants": {"La": {"effective_coordination_number": 5.89, "oxygen_bond_angstrom": 2.441, "share_of_its_oxygens_on_Si": 0.35, "share_of_its_oxygens_on_Hf": 0.65}, "Pm": {"effective_coordination_number": 4.71, "oxygen_bond_angstrom": 2.34, "share_of_its_oxygens_on_Si": 0.53, "share_of_its_oxygens_on_Hf": 0.47}}, "Si_O_Si_bridges": 42, "oxygens_on_one_Si": 12, "O_O_bonds": 0}, "structure_from_the_learned_potentials": {"cell_angstrom": [10.5, 10.5, 29.0], "elements": "O O O Si O Si Si Si Si O O O Si O O Si O O Si O Si O O Si O Si O Si O Si O O O O O Si O O Si O Si O O O O O O Si O O O O O O O Si O Si Si Si Si O Si O O O O O Si O O O O Hf O Hf Hf O O O O O O O O O Hf Hf O O O Hf O Hf O O O O Hf O Hf O O O Hf O Hf Hf O O O O Hf Hf Hf O Hf Hf O Hf O O O Hf Hf Hf O O O Hf O Hf O O O O O O O O Hf O O O O O La La O Pm O O O O Pm O O Pm La O La O O Pm", "tags": "10100111100101111100001100001000111111010101001000010001111010110101010022122122122221112121112222212211211121221221111211112212122111212111122211111111111111111111", "positions_angstrom": [[2.257, 4.888, 10.366], [8.64, 5.703, 7.329], [2.353, 9.765, 8.774], [5.654, 4.928, 6.519], [6.681, 10.021, 8.629], [5.994, 0.947, 8.904], [1.082, 3.881, 14.33], [2.874, 4.204, 11.737], [1.404, 4.679, 9.007], [6.353, 4.644, 7.966], [8.553, 8.902, 7.211], [4.054, 2.063, 14.396], [1.719, 0.686, 8.31], [0.511, 9.686, 15.304], [6.02, 6.423, 10.916], [10.227, 9.801, 16.704], [4.552, 0.937, 9.617], [1.702, 3.867, 12.808], [2.967, 1.622, 5.741], [2.766, 3.223, 5.43], [8.082, 9.222, 8.708], [2.188, 3.916, 7.799], [7.507, 8.034, 9.704], [3.284, 1.366, 10.518], [8.873, 7.211, 5.182], [7.969, 4.474, 8.176], [9.904, 9.843, 5.17], [2.728, 4.519, 6.384], [9.748, 4.804, 11.654], [0.227, 0.651, 5.711], [0.451, 7.987, 6.552], [4.494, 1.259, 5.248], [9.297, 2.208, 10.965], [9.022, 10.285, 9.554], [8.153, 4.328, 9.765], [3.21, 8.41, 9.038], [1.86, 1.538, 9.693], [10.016, 4.535, 14.163], [8.563, 2.838, 5.788], [3.578, 2.789, 11.221], [8.208, 5.837, 5.758], [7.043, 1.632, 9.958], [2.876, 1.287, 7.335], [8.078, 0.099, 12.001], [8.455, 3.114, 7.402], [5.592, 3.574, 5.654], [2.708, 7.925, 16.293], [9.53, 8.482, 5.998], [0.432, 0.506, 7.327], [6.58, 5.996, 5.711], [1.726, 0.815, 5.049], [2.981, 8.221, 10.667], [4.114, 5.325, 6.645], [0.811, 6.047, 8.338], [7.326, 1.817, 5.373], [5.872, 7.811, 10.168], [5.388, 8.927, 11.341], [3.77, 9.122, 11.833], [9.424, 5.593, 13.05], [1.43, 6.865, 7.086], [8.368, 0.883, 10.662], [1.761, 5.754, 5.935], [9.506, 3.733, 10.493], [0.135, 3.759, 9.368], [8.563, 4.352, 5.102], [4.066, 5.014, 12.392], [5.712, 1.647, 7.486], [4.829, 8.092, 8.942], [5.797, 2.002, 5.916], [3.19, 0.196, 11.632], [2.737, 7.598, 7.716], [9.898, 2.016, 5.407], [8.226, 2.945, 22.138], [9.7, 9.944, 23.522], [4.439, 2.622, 17.713], [9.702, 2.944, 23.522], [1.862, 8.194, 22.419], [6.516, 8.208, 20.109], [0.496, 4.692, 23.89], [2.976, 6.444, 22.135], [9.658, 1.349, 20.054], [5.697, 6.446, 21.941], [8.555, 1.196, 23.951], [3.303, 4.694, 23.949], [8.224, 6.448, 22.139], [1.76, 2.756, 18.149], [5.553, 2.958, 19.728], [2.558, 8.21, 18.191], [0.495, 8.195, 23.893], [8.383, 4.901, 16.55], [5.696, 9.945, 21.941], [5.518, 10.115, 19.835], [4.398, 4.552, 19.686], [0.354, 6.265, 19.827], [0.449, 2.944, 21.934], [5.744, 1.194, 23.898], [2.978, 2.945, 22.134], [8.555, 8.197, 23.951], [4.45, 2.943, 23.525], [6.584, 3.816, 14.346], [7.113, 1.196, 22.426], [3.302, 1.195, 23.948], [6.899, 1.18, 20.327], [9.388, 8.398, 16.832], [7.114, 4.695, 22.425], [6.705, 6.131, 18.254], [5.501, 6.241, 19.819], [0.253, 10.084, 19.902], [0.446, 9.943, 21.936], [6.901, 4.656, 20.333], [0.447, 6.445, 21.936], [8.556, 4.697, 23.95], [7.814, 8.165, 18.31], [7.111, 8.196, 22.428], [1.865, 4.693, 22.419], [1.667, 1.099, 20.173], [5.273, 2.903, 15.613], [3.082, 1.22, 18.292], [9.689, 4.555, 19.985], [4.446, 9.944, 23.526], [1.232, 6.532, 18.029], [4.371, 1.342, 19.939], [1.641, 4.691, 20.239], [8.226, 4.686, 18.58], [1.864, 1.195, 22.419], [9.7, 6.445, 23.522], [6.613, 8.38, 14.27], [5.744, 4.694, 23.895], [8.935, 9.63, 19.236], [4.447, 6.443, 23.525], [5.699, 2.944, 21.94], [8.224, 1.2, 18.642], [6.649, 10.285, 18.192], [9.261, 0.587, 16.892], [3.302, 8.194, 23.947], [1.323, 8.226, 20.171], [0.495, 1.195, 23.89], [7.034, 2.935, 18.369], [3.386, 0.367, 16.504], [9.471, 2.931, 18.073], [0.428, 2.945, 19.674], [2.974, 9.945, 22.135], [8.224, 9.946, 22.138], [5.743, 8.194, 23.9], [9.06, 6.722, 19.017], [3.485, 8.97, 13.382], [0.773, 7.13, 15.474], [2.379, 0.505, 14.431], [7.826, 5.84, 13.139], [5.654, 9.908, 15.832], [0.744, 2.39, 14.822], [0.935, 9.844, 17.931], [10.076, 7.042, 13.286], [4.804, 4.829, 16.166], [7.848, 8.376, 12.605], [6.493, 8.127, 16.84], [6.733, 1.52, 15.858], [6.164, 4.438, 12.071], [6.591, 6.136, 15.587], [3.914, 6.937, 18.836], [3.037, 4.774, 17.656], [3.775, 9.691, 18.89], [1.762, 4.895, 15.377], [8.803, 2.775, 15.653]]}, "structure_after_r2SCAN": {"cell_angstrom": [10.5, 10.5, 29.0], "elements": "O O O Si O Si Si Si Si O O O Si O O Si O O Si O Si O O Si O Si O Si O Si O O O O O Si O O Si O Si O O O O O O Si O O O O O O O Si O Si Si Si Si O Si O O O O O Si O O O O Hf O Hf Hf O O O O O O O O O Hf Hf O O O Hf O Hf O O O O Hf O Hf O O O Hf O Hf Hf O O O O Hf Hf Hf O Hf Hf O Hf O O O Hf Hf Hf O O O Hf O Hf O O O O O O O O Hf O O O O O La La O Pm O O O O Pm O O Pm La O La O O Pm", "tags": "10100111100101111100001100001000111111010101001000010001111010110101010022122122122221112121112222212211211121221221111211112212122111212111122211111111111111111111", "positions_angstrom": [[2.191, 4.814, 10.332], [8.64, 5.703, 7.329], [2.325, 9.755, 8.772], [5.654, 4.928, 6.519], [6.681, 10.021, 8.629], [5.999, 0.938, 8.899], [0.811, 3.539, 14.02], [2.818, 4.106, 11.682], [1.355, 4.646, 8.975], [6.353, 4.644, 7.966], [8.553, 8.902, 7.211], [3.615, 1.918, 14.105], [1.719, 0.686, 8.31], [0.228, 9.3, 14.802], [5.838, 6.269, 10.555], [9.941, 9.412, 16.198], [4.551, 0.874, 9.573], [1.585, 3.564, 12.576], [2.967, 1.622, 5.741], [2.766, 3.223, 5.43], [8.082, 9.222, 8.708], [2.188, 3.916, 7.799], [7.526, 7.994, 9.662], [3.313, 1.329, 10.494], [8.873, 7.211, 5.182], [7.969, 4.474, 8.176], [9.904, 9.843, 5.17], [2.728, 4.519, 6.384], [9.921, 4.819, 11.37], [0.227, 0.651, 5.711], [0.451, 7.987, 6.552], [4.494, 1.259, 5.248], [9.324, 2.156, 10.94], [9.024, 10.277, 9.54], [8.118, 4.237, 9.752], [3.235, 8.431, 9.006], [1.868, 1.516, 9.705], [9.811, 4.33, 13.827], [8.563, 2.838, 5.788], [3.677, 2.782, 11.103], [8.208, 5.837, 5.758], [7.033, 1.611, 9.982], [2.876, 1.287, 7.335], [8.103, 0.026, 11.986], [8.455, 3.114, 7.402], [5.592, 3.574, 5.654], [2.438, 7.55, 15.857], [9.53, 8.482, 5.998], [0.432, 0.506, 7.327], [6.58, 5.996, 5.711], [1.726, 0.815, 5.049], [3.076, 8.201, 10.64], [4.114, 5.325, 6.645], [0.811, 6.047, 8.338], [7.326, 1.817, 5.373], [5.86, 7.742, 10.018], [5.504, 8.852, 11.234], [3.929, 9.088, 11.772], [9.267, 5.425, 12.728], [1.43, 6.865, 7.086], [8.367, 0.845, 10.668], [1.761, 5.754, 5.935], [9.529, 3.645, 10.37], [0.086, 3.662, 9.174], [8.563, 4.352, 5.102], [3.952, 4.962, 12.37], [5.712, 1.647, 7.486], [4.848, 8.192, 8.813], [5.797, 2.002, 5.916], [3.244, 0.13, 11.578], [2.737, 7.598, 7.716], [9.898, 2.016, 5.407], [7.982, 2.509, 21.63], [9.456, 9.508, 23.014], [4.227, 2.215, 17.288], [9.458, 2.508, 23.014], [1.619, 7.758, 21.911], [6.291, 7.789, 19.622], [0.252, 4.256, 23.382], [2.732, 6.008, 21.627], [9.418, 0.929, 19.519], [5.453, 6.01, 21.433], [8.311, 0.759, 23.443], [3.06, 4.258, 23.441], [7.98, 6.011, 21.63], [1.528, 2.301, 17.652], [5.326, 2.533, 19.225], [2.338, 7.798, 17.76], [0.251, 7.758, 23.385], [8.11, 4.499, 16.044], [5.452, 9.508, 21.433], [5.293, 9.692, 19.337], [4.183, 4.134, 19.246], [0.097, 5.837, 19.341], [0.205, 2.507, 21.426], [5.5, 0.757, 23.39], [2.734, 2.508, 21.626], [8.311, 7.76, 23.443], [4.206, 2.507, 23.017], [6.346, 3.473, 13.842], [6.869, 0.759, 21.918], [3.058, 0.759, 23.44], [6.671, 0.76, 19.82], [9.092, 8.01, 16.33], [6.871, 4.259, 21.916], [6.49, 5.733, 17.76], [5.28, 5.821, 19.322], [-0.016, 9.656, 19.398], [0.203, 9.507, 21.427], [6.681, 4.226, 19.821], [0.203, 6.008, 21.428], [8.312, 4.26, 23.442], [7.55, 7.747, 17.808], [6.867, 7.759, 21.92], [1.621, 4.256, 21.911], [1.42, 0.656, 19.671], [5.042, 2.568, 15.176], [2.873, 0.8, 17.87], [9.449, 4.124, 19.473], [4.203, 9.507, 23.017], [1.002, 6.12, 17.566], [4.145, 0.918, 19.497], [1.398, 4.259, 19.718], [7.991, 4.274, 18.069], [1.62, 0.758, 21.91], [9.456, 6.008, 23.014], [6.593, 8.118, 13.937], [5.5, 4.257, 23.387], [8.665, 9.218, 18.738], [4.204, 6.006, 23.017], [5.455, 2.507, 21.432], [7.966, 0.788, 18.118], [6.382, 9.907, 17.674], [8.98, 0.201, 16.36], [3.058, 7.758, 23.439], [1.081, 7.801, 19.677], [0.251, 0.759, 23.382], [6.8, 2.521, 17.841], [3.216, -0.056, 16.089], [9.237, 2.529, 17.528], [0.178, 2.514, 19.151], [2.731, 9.508, 21.627], [7.98, 9.509, 21.63], [5.499, 7.758, 23.392], [8.833, 6.306, 18.499], [3.763, 8.96, 13.341], [0.499, 6.682, 15.203], [2.095, 0.216, 14.143], [7.673, 5.584, 12.655], [5.413, 9.53, 15.336], [0.326, 2.059, 14.402], [0.64, 9.413, 17.425], [9.83, 6.9, 13.03], [4.619, 4.452, 15.789], [7.926, 8.274, 12.399], [6.13, 7.744, 16.43], [6.475, 1.125, 15.308], [5.967, 4.299, 11.723], [6.316, 5.814, 15.128], [3.69, 6.511, 18.358], [2.801, 4.341, 17.26], [3.527, 9.271, 18.468], [1.516, 4.469, 15.11], [8.509, 2.409, 15.194]]}, "notes_on_the_results": {"known_limit": "Where our DFT code holds a lanthanide's 4f shell in the core, it uses pslibrary's PAW files with an added f projector. That projector was set by agreement with VASP, so a repeat in VASP isn't wholly independent. "}, "run_times": ["melt and quench of 2 cells with the learned potential PET-MAD, 64 runs (164 atoms): 2,078 to 4,706 s each on 4 vCPUs (AMD EPYC, Intel Xeon).", "r²SCAN relaxation in our DFT code, 128 runs (164 atoms): 149 to 1,070 s each on 16 vCPUs (AMD EPYC, Intel Xeon).", "HSE06 single point in our DFT code, 4 runs (164 atoms): 526 to 915 s each on 16 vCPUs (AMD EPYC, Intel Xeon)."]}